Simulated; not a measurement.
{"formula": "HgZnTe2", "space_group": "Pna2_1", "property": "band gap under pressure", "method": {"name": "r²SCAN+rVV10, from cells of slightly less and more volume with the shape and atoms relaxed, at 0 K", "program": "dft", "known_error": "In our tests of r²SCAN on nine mostly stiff crystals without moments, the gap's dE/d ln V was on average 1.0 eV from the measured one and its dE/dP 7 meV per GPa, though a soft crystal's error per GPa can be many times that."}, "notes": ["The remaining notes are on the crystal's structure and ground state.", "The ground state's two gaps alone don't show whether spin–orbit coupling has inverted the bands.", "Without spin–orbit coupling, a narrow gap in r²SCAN+rVV10 of a compound of Sb, Te, Hg or Tl can be too wide as well as too narrow.", "With spin–orbit coupling a gap in r²SCAN+rVV10 is usually too narrow, unless the bands are inverted, so it needn't be nearer the real one than the gap without."], "caution": "Some of these results are doubtful; see the notes after them.", "values": {"gap_slope_with_pressure_meV_per_GPa": 75.8, "gap_slope_with_log_volume_eV": -3.59, "least_direct_gap_slope_with_log_volume_eV": -3.59, "hydrostatic_bulk_modulus_GPa": 47.4}, "structure": {"cell": {"a": 7.673, "b": 8.883, "c": 7.317}, "sites": [["Hg", "4a", 0.0865, 0.1242, 0], ["Zn", "4a", 0.079, 0.6255, 0.0032], ["Te", "4a", 0.0714, 0.6139, 0.6428], ["Te", "4a", 0.0948, 0.1362, 0.6148]], "relaxed_in": "r²SCAN+rVV10", "starting_structure": "a calculated one from the Alexandria database"}, "ground_state": {"method": "r²SCAN+rVV10", "program": "dft", "energy_above_hull_meV_per_atom": 8, "band_gap_eV": 0.64, "band_gap_with_spin_orbit_eV": 0.38, "magnetic_order": "none"}, "notes_on_the_results": {"notes": ["With 2% less and more volume (steps of 0.02 in ln V), and the shape and atoms relaxed, the pressure changes by +0.99 and −0.90 GPa, which is a bulk modulus of 47.4 GPa. Each 1% of volume changes a by 0.35%, b by 0.34% and c by 0.30%.", "The r²SCAN+rVV10 gap changes by +73 meV when squeezed and by −71 meV when stretched, so dE/d ln V is −3.59 eV and dE/dP is 75.8 meV per GPa.", "The gap stays direct, so the least direct gap has nearly the same slope.", "Spin–orbit coupling may invert the bands, and these values, which leave it out, could then be far off.", "The remaining notes are on the crystal's structure and ground state.", "Another structure of this formula, one built by analogy in space group I-42d, lies 5 meV per atom below the crystal."]}, "run_times": {"this_property": ["r²SCAN+rVV10 relaxation in a fixed cell, 6 runs (16 atoms, 96 k-points): from 13 s (1 step) to 57 s (4 steps) on 16 vCPUs, summing to 3.3 min.", "r²SCAN+rVV10 single point with band energies, 3 runs (16 atoms, bands at 33 k-points): from 19 s (54 k-points) to 31 s (48 k-points) on 16 vCPUs (Intel Xeon), summing to 81 s.", "Together these used 74 vCPU-minutes."]}}